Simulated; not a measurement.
{"formula": "Tl2Rh2SnO6", "space_group": "C2/m", "property": "refractive index and optical absorption", "method": {"name": "r²SCAN by independent particles, moved to HSE06's gap, without excitons, local fields, phonons or spin–orbit coupling", "program": "dft"}, "notes": ["The onsets share the error of HSE06's gap. In our tests on 13 compounds of Ru, Rh or Os without moments, to which it gave under 2.3 eV, HSE06's gap was always wider than the measured one, by 0.35 eV on average.", "Coordinates of k are in the reciprocal axes of the conventional cell."], "caution": "Some of these results are doubtful; see the notes after them.", "structure": {"cell": {"a": 5.431, "b": 9.469, "c": 6.713, "beta": 107.97}, "sites": [["Tl", "4g", 0, 0.1698, 0], ["Rh", "4h", 0, 0.3336, 0.5], ["Sn", "2c", 0, 0, 0.5], ["O", "4i", 0.2779, 0, 0.3419], ["O", "8j", 0.2282, 0.1691, 0.659]], "relaxed_in": "r²SCAN", "starting_structure": "a calculated one from the Alexandria database"}, "values": {"refractive_index_at_long_wavelengths": 2.55, "electronic_permittivity": 6.51, "refractive_index_at_589_nm": 2.86, "refractive_index_at_589_nm_by_polarisation": {"at 30° from c": 2.6, "along b": 2.85, "at 12° from a": 3.1}, "birefringence_at_long_wavelengths": 0.306, "birefringence_at_589_nm": 0.499, "abbe_number": null, "onset_of_direct_absorption_at_1_per_μm_eV": 2.16, "onset_above_band_gap_eV": 0.24, "onset_of_direct_absorption_at_10_per_μm_eV": 2.66, "direct_absorption_at_589_nm_per_μm": 0.36, "efficiency_of_an_ideal_solar_cell_0.5_μm_thick_by_direct_absorption_percent": 16.6}, "ground_state": {"method": "r²SCAN", "program": "dft", "energy_above_hull_meV_per_atom": 18, "magnetic_order": "none"}, "notes_on_the_results": {"notes": ["The shift to HSE06's gap, of 1.08 eV, is probably set by d or f levels. It would then be false for the other transitions, and this spectrum far from the real one.", "Every transition is moved up by 1.08 eV, which makes the least direct gap 2.09 eV, as in HSE06. The band gap in HSE06 is 1.92 eV, and without phonons nothing is absorbed between the two.", "The transition across r²SCAN's least direct gap, at a point near k = (0.65, 0, −0.03), is weak: its Kane energy 2|p|²/m is 0.02 eV, as a mean over polarisations. The first transition at that point whose mean Kane energy is 1 eV or more lies 2.18 eV higher.", "Some polarisation reaches 1 per μm at 2.12 eV, and at 2.26 eV all of them do, a spread of 0.13 eV. The first polarisation lies at 14° from a and the last at 46° from c, 75° apart.", "Up to 9 eV, the mean ε₂, smoothed by 0.1 eV, has peaks of 7.9 at 5.7 eV and 8.6 at 6.6 eV.", "Light of 589 nm lies above the direct gap, so the index there is the real part of a complex one, which we haven't tested and which can change fast with the wavelength. The mean index rises by 0.3121 from 656 to 486 nm, for an Abbe number of 6.0, which doesn't count, since the crystal absorbs at or near those wavelengths.", "Sunlight (AM1.5G) offers 16.5 mA/cm² above the band gap of 1.92 eV, of which a film 500 nm thick on a mirror, with no reflection at its front, absorbs 11.2 by direct transitions. With only the radiative loss of a perfect absorber with that gap, a film's efficiency would be 16.6%. That is as uncertain as the absorption near the edge.", "The shift exceeds the gap that it corrects, so the strength of the absorption near the edge is uncertain. If p, d or f levels of Tl form a band edge, spin–orbit coupling mixes them, which can brighten a weak or forbidden transition, though not one that parity forbids, and can shrink the spread between polarisations.", "Spin–orbit coupling, which is left out, narrows the least direct gap by 0.12 eV, and may move the onsets by as much.", "The remaining notes are on the crystal's structure and ground state.", "In our tests on compounds of Rh, Ir, Pd, Pt or Au with oxygen or a halogen, so narrow a gap in r²SCAN was typically 45 to 65% narrower than HSE06's, which may itself be too wide."], "on_the_method": {"known_error": "In our test on pyrite, in which so large a shift was set by d levels, this method put the edge of absorption over 1 eV too high."}}, "run_times": {"this_property": ["HSE06 single point with band energies (11 atoms, 100 k-points, bands at 8 k-points): 24 s on 16 vCPUs (Intel Xeon).", "r²SCAN single point with independent-particle optics (11 atoms, 245 k-points, 100 bands, k·p interpolation between the k-points): 88 s on 4 vCPUs (Intel Xeon).", "r²SCAN single point with independent-particle optics (11 atoms, 245 k-points, 1 k-point for the optics, 25 empty bands): 34 s on 4 vCPUs (Intel Xeon).", "Together these used 15 vCPU-minutes."]}}